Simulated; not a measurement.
{"formula": "Rb2KTlF4", "space_group": "P2/m", "property": "spin–orbit splittings at the band edges", "method": {"name": "r²SCAN with spin–orbit coupling", "program": "dft", "known_error": "In our tests on 11 semiconductors with no atom heavier than tellurium, r²SCAN's split-off energies were typically 5% under the measured ones (in Carrier and Wei, arXiv:cond-mat/0403409), while its gaps are usually too narrow, and its spin splittings have had only one test against measurement (Sakano et al., arXiv:1205.3005)."}, "notes": ["The bands, and so the gap, were made self-consistent with spin–orbit coupling, with no atom moved.", "The crystal has an inversion, which with time reversal keeps every level twofold, so no band's spins are split.", "Coordinates of k are in the reciprocal axes of the conventional cell.", "The remaining notes are on the crystal's structure and ground state.", "Without spin–orbit coupling, the gap in r²SCAN of a halide of Tl or Pb is typically about 10% too narrow.", "With spin–orbit coupling a gap in r²SCAN is usually too narrow, so it needn't be nearer the real one than the gap without."], "values": {"r²SCAN_gap_without_the_coupling_eV": 4.46, "r²SCAN_gap_with_the_coupling_eV": 4.24, "valence_top_at": "zone-boundary point k = (0.5, 0.5, 0)", "conduction_bottom_at": "zone-boundary point k = (0.5, 0, 0)", "valence_spin_splitting_meV": 0, "valence_spin_splitting_coefficient_α_eV_Å": 0, "conduction_spin_splitting_meV": 0, "conduction_spin_splitting_coefficient_α_eV_Å": 0}, "structure": {"cell": {"a": 6.788, "b": 3.914, "c": 6.791, "beta": 109.27}, "sites": [["Rb", "1a", 0, 0, 0], ["Rb", "1f", 0, 0.5, 0.5], ["K", "1e", 0.5, 0.5, 0], ["Tl", "1g", 0.5, 0, 0.5], ["F", "2m", 0.2606, 0, 0.7592], ["F", "2n", 0.2554, 0.5, 0.2445]], "relaxed_in": "r²SCAN", "starting_structure": "a calculated one from the Alexandria database"}, "ground_state": {"method": "r²SCAN", "program": "dft", "energy_above_hull_meV_per_atom": 17, "magnetic_order": "none"}, "notes_on_the_results": {"notes": ["Without the coupling, neither edge is a threefold level that lies clear of the other bands, so no split-off energy is given."]}, "run_times": {"this_property": ["r²SCAN+SOC single point with band energies (8 atoms, 54 k-points, with a search for the band edges over many further k-points): 9 s on 16 vCPUs (Intel Xeon)."]}}